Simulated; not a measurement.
{"formula": "Ac2Sc2Ge2C", "space_group": "I4/mmm", "property": "electric field gradients and quadrupole couplings", "method": {"name": "r²SCAN", "program": "dft", "known_error": "In our tests on 74 crystals, 83 quadrupole couplings of various elements lay typically 10% from the measured ones, and within 25% four times in five, though small ones can be far off."}, "notes": ["The gradients are for atoms at rest. Vzz is the tensor's principal value of largest size. A coupling is the size of eQVzz/h, for the isotope's tabulated quadrupole moment Q (Stone, IAEA, INDC(NDS)-0833, 2021).", "We haven't compared a gradient at Ac with measurement, so the known error doesn't cover it.", "The values leave out spin–orbit coupling."], "caution": "Some of these results are doubtful; see the notes after them.", "values": {"sites": {"Ac": {"Vzz_1e21_V_per_m2": -11.0, "asymmetry": 0.0}, "Sc": {"Vzz_1e21_V_per_m2": -10.2, "asymmetry": 0.03, "Vzz_axis": "at right angles to c (towards a neighbouring C)", "isotope": "45Sc", "quadrupole_coupling_size_MHz": 54.3, "highest_NQR_line_MHz": 11.6}, "Ge": {"Vzz_1e21_V_per_m2": 1.25, "asymmetry": 0.0, "isotope": "73Ge", "quadrupole_coupling_size_MHz": 5.92, "highest_NQR_line_MHz": 0.986}, "C": {"Vzz_1e21_V_per_m2": 0.61, "asymmetry": 0.0}}}, "structure": {"cell": {"a": 4.55, "c": 16.662}, "sites": [["Ac", "4e", 0, 0, 0.1634], ["Sc", "4c", 0, 0.5, 0], ["Ge", "4e", 0, 0, 0.3805], ["C", "2a", 0, 0, 0]], "relaxed_in": "r²SCAN", "starting_structure": "a calculated one from the Alexandria database"}, "ground_state": {"method": "r²SCAN", "program": "dft", "energy_above_hull_meV_per_atom": 0, "magnetic_order": "none"}, "notes_on_the_results": {"notes": ["Among the atoms of Sc, Vzz lies along 2 different directions.", "At Ac, Ge and C, a coarser mesh of k-points may change the gradient by up to a quarter, or by 0.04 × 10²¹ V/m² where it is small."]}, "run_times": {"this_property": ["r²SCAN single point with electric field gradients (7 atoms, 2,352 k-points): 13 s on 16 vCPUs (Intel Xeon).", "r²SCAN single point with electric field gradients (7 atoms, 1,125 k-points): 11 s on 4 vCPUs (AMD EPYC).", "Together these used 4.2 vCPU-minutes."]}}